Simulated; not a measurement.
{"formula": "Cu2CdSiSe3S", "space_group": "Cm", "property": "point defect", "of": {"defect": "P on Si's site"}, "method": {"name": "HSE06 supercell at one k-point, with the atoms held where r²SCAN left them after a search in PBEsol, and corrected for its size", "program": "VASP 6.6.1, with our DFT code for the band gap and the permittivities, our DFT code for the step to the valence-band top, and pydefect 0.10.1 for the correction", "known_error": "Twenty donors' levels were 0.13 eV from measured ones on average, but the eight deeper than 0.1 eV were 0.3 off and the worst 1.2. Any check of this hybrid's levels against measurement, here or in the notes, used r²SCAN's step from the supercell's highest filled level to the valence-band top. None was repeated with the hybrid's own step, which is used here. That step is calculated in our DFT code, and is taken to be the same in VASP."}, "notes": ["Charges from +1 to −1 were calculated, in a supercell of 48 atoms whose images lie 10.4 Å apart. There, at one mean-value k-point, away from Γ, VASP relaxed eleven defect structures with PBEsol, and then, with r²SCAN, the best at each charge that the defect held. A relaxation stops, often at its first step in the second functional, once it is predicted to gain under 4 meV more in the first or 8 meV in the second, and that gain is counted. One that runs out of steps may have up to 50 meV left. The size correction (after Kumagai and Oba) uses a static permittivity of 10.1 to 11.2 by axis.", "Only the nearest neighbours are listed, so longer bonds may be left out.", "The remaining notes are on the crystal's structure and ground state.", "r²SCAN puts Cu's and Ag's filled d levels too high, so such a compound's gap is typically 0.6 to 1.1 eV too narrow, and can close."], "caution": "Some of these results are doubtful; see the notes after them.", "structure": {"cell": {"a": 7.996, "b": 8.022, "c": 6.658, "beta": 126.3}, "sites": [["Cu", "4b", 0, 0.2357, 0], ["Cd", "2a", 0.4883, 0, 0.4791], ["Si", "2a", 0.9994, 0, 0.4806], ["Se", "2a", 0.6423, 0, 0.2172], ["Se", "4b", 0.1274, 0.2235, 0.7484], ["S", "2a", 0.0897, 0, 0.2321]], "relaxed_in": "r²SCAN", "starting_structure": "a calculated one from the Open Quantum Materials Database"}, "values": {"host_band_gap_eV": 1.67, "stable_charges": [1, 0, -1], "transition_levels": [{"charges": "+1/0", "above_valence_band_eV": 1.3, "below_conduction_band_eV": 0.37}, {"charges": "0/-1", "above_valence_band_eV": 1.49, "below_conduction_band_eV": 0.18}]}, "ground_state": {"method": "r²SCAN", "program": "our DFT code", "energy_above_hull_meV_per_atom": 7, "magnetic_order": "none"}, "notes_on_the_results": {"notes": ["VASP then ran HSE06 on three of the defect's structures and on the perfect cell, with the atoms held. Those are the states that were stable in r²SCAN or might become so, and the hybrid hasn't tested any other charge. The valence-band top is the perfect cell's highest level, moved by HSE06's own step from its k-point to the true top, and the gap of 1.7 eV is HSE06's by our DFT code. The step from the perfect cell's highest filled level to the valence-band top is 0.26 eV, by two HSE06 runs in our DFT code on r²SCAN's structures: the perfect supercell at its one k-point, and the crystal's own cell on a k-mesh. Having only one k-point shifts that level, usually downwards through the exact exchange, and counting the step from it cancels that error.", "As the Fermi level rises through the gap, the defect's charge goes from +1 to 0, then −1. (+1/0) lies 1.30 eV above the valence-band top and 0.37 eV below the conduction-band bottom. (0/−1) lies 1.49 eV above the valence-band top and 0.18 eV below the conduction-band bottom.", "Counting from the valence-band top, the study from r²SCAN's energies, in the same gap, has (+1/0) at 1.24 eV; (0/−1) at 1.50 eV.", "At a charge of +1, it has 1 S at 2.15 Å and 3 Se at 2.29 Å, where Si had 1 S at 2.16 Å and 3 Se at 2.30 Å. At a charge of 0, with one unpaired electron and 75% of the atoms' spin on one S, three Se and one P, it has 1 S at 2.32 Å and 3 Se at 2.35 to 2.41 Å, where Si had 1 S at 2.16 Å and 3 Se at 2.30 Å. At a charge of −1, it has 3 Se at 2.40 to 2.47 Å and 1 S at 2.53 Å, where Si had 1 S at 2.16 Å and 3 Se at 2.30 Å.", "The charge 0 is stable by only 0.09 eV, which is within this method's error, so it may not be stable at all."]}, "run_times": {"this_property": ["Our DFT code, r²SCAN single point (8 atoms, 60 k-points): 9 s on 4 vCPUs (AMD EPYC).", "Our DFT code, HSE06 single point with band energies (8 atoms, 100 k-points, bands at 2 k-points): 2.0 min on 16 vCPUs (Intel Xeon).", "Our DFT code, r²SCAN single point with band energies (8 atoms, 5×5×5 k-mesh, bands at 4 k-points): 28 s on 4 vCPUs (Intel Xeon).", "Our DFT code, r²SCAN DFPT Γ-point phonons, permittivity and Born charges with their ground state (8 atoms, 128 k-points, 432-point k-mesh for the density and further k-points of its own for the field's response): 2.2 min on 16 vCPUs (AMD EPYC).", "pydefect, finite-size charge corrections, 13 runs: 2 to 4 s each on 4 vCPUs (Intel Xeon), summing to 38 s.", "Our DFT code, HSE06 single point of the perfect supercell for the step to the valence-band top (48 atoms, 1 k-point): 18 s on 16 vCPUs (Intel Xeon).", "Our DFT code, HSE06 single point with band edges for the step to the valence-band top (8 atoms, 125 k-points): 22 s on 16 vCPUs (Intel Xeon).", "Its runs, timed or not, include those on the perfect crystal, and the semilocal search for the defect's structures."]}}